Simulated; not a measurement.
{"formula": "CsBaAcCl6", "space_group": "P-31c", "property": "relaxed structure and formation energy", "method": {"name": "r²SCAN+rVV10", "program": "dft", "known_error": "On compounds with a large volume per atom in our tests, it missed measured formation enthalpies by 0.06 eV per atom and volumes by 1.7% on average."}, "notes": ["A learned potential took the relaxation's first steps, and DFT finished it. No distortion of lower symmetry was looked for, except any that an order of spins or orbitals brings, so the crystal may be unstable against one.", "The values with spin–orbit coupling rest on a further run, with no atom moved. All the others leave it out.", "The hull is built from a list of measured and predicted phases of these elements, in the same method. Most of those were relaxed by a learned potential and then loosely by DFT, which in a few left the potential's cell as it was.", "The formation energy is relative to bcc Cs, bcc Ba, fcc Ac and Cl₂ molecules.", "Actinium has no stable isotope, so this crystal is radioactive.", "The gap of a halide in r²SCAN+rVV10 is typically 25 to 35% too narrow, by our tests."], "values": {"formation_energy_eV_per_atom": -2.717, "energy_above_hull_meV_per_atom": 154, "cohesive_energy_eV_per_atom": 4.35, "band_gap_eV": 5.81, "gap_is_direct": false, "least_direct_gap_eV": 5.83, "density_g_per_cm3": 3.26, "volume_Å3_per_atom": 40.23, "magnetic_order": "none", "formation_energy_with_spin_orbit_eV_per_atom": -2.716, "band_gap_with_spin_orbit_eV": 5.81, "least_direct_gap_with_spin_orbit_eV": 5.82, "dimensions_of_bonding": 3, "is_polar": false, "nearest_neighbours_Å": {"Ac–Cl": 2.89, "Ba–Cl": 3.06, "Cs–Cl": 3.44}, "neighbours": {"Cs": "6 Cl at 3.44 Å [CsCl₆ octahedron, angles 82 to 98°]", "Ba": "6 Cl at 3.06 Å [BaCl₆ octahedron, angles 75 to 97°]", "Ac": "6 Cl at 2.89 Å [AcCl₆ octahedron, angles 80 to 94°]", "Cl": "1 Ac at 2.89 Å, 1 Ba at 3.06 Å and 1 Cs at 3.44 Å"}, "lowest_mixture_of_other_formulas": [{"formula": "Cs2AcCl5", "space_group": "Pnma", "share_of_atoms": 0.444, "formation_energy_eV_per_atom": -2.678, "structure_is_by_analogy": true}, {"formula": "BaCl2", "space_group": "Pnma", "share_of_atoms": 0.333, "formation_energy_eV_per_atom": -3.03, "structure_is_from": "the Materials Project"}, {"formula": "AcCl3", "space_group": "P6_3/m", "share_of_atoms": 0.222, "formation_energy_eV_per_atom": -2.962, "structure_is_from": "the Materials Project"}], "energy_above_that_mixture_meV_per_atom": 141}, "structure": {"cell": {"a": 8.037, "c": 12.946}, "sites": [["Cs", "2b", 0, 0, 0], ["Ba", "2c", "1/3", "2/3", 0.25], ["Ac", "2d", "2/3", "1/3", 0.25], ["Cl", "12i", 0.0164, 0.3811, 0.6298]], "relaxed_in": "r²SCAN+rVV10", "before_relaxation": {"source": "a calculated one from the Alexandria database", "space_group": "P-31c", "cell": {"a": 8.062, "c": 14.16}, "sites": [["Cs", "2b", 0, 0, 0], ["Ba", "2c", "1/3", "2/3", 0.25], ["Ac", "2d", "2/3", "1/3", 0.25], ["Cl", "12i", 0.0186, 0.3795, 0.6388]]}}, "notes_on_the_results": {"notes": ["Through its 6 Cl, Ba shares edges with 3 Ac. Through its 6 Cl, Ac shares edges with 3 Ba. That count leaves out Cs.", "The crystal lies 154 meV per atom above another structure of this formula, one from our own calculations in space group P-6. That structure has a formation energy of −2.871 eV per atom and 29.8 Å³ per atom, and is listed with 9 atoms in its primitive cell. On its own mesh of k-points, that structure's gap is 5.3 eV in r²SCAN+rVV10.", "No moments survive from a start with parallel spins.", "The band gap is indirect, from a point near k = (0.67, −0.33, 0.36) to Γ. The least direct gap lies at Γ. Here k is in the reciprocal axes of the conventional cell."]}, "run_times": {"relaxation_and_ground_state": ["The learned potential PET-MAD, first guess at the structure, which DFT may not use (18 atoms): 9 s on 4 vCPUs (Intel Xeon).", "r²SCAN+rVV10 single point, 2 runs (18 atoms): 58 s (12 k-points) and 2.2 min (18 k-points, spin-polarised) on 4 vCPUs (Intel Xeon).", "r²SCAN+rVV10 relaxation, 3 runs (18 atoms): from 39 s (18 k-points, 2 steps) to 98 s (18 k-points, 10 steps) on 16 vCPUs (Intel Xeon), summing to 3.0 min.", "r²SCAN+rVV10 single point with band energies, 2 runs (18 atoms, 18 k-points): 22 s (bands at 11 k-points) and 42 s (bands at 33 k-points) on 16 vCPUs (Intel Xeon).", "r²SCAN+rVV10+SOC single point with band energies (18 atoms, 12 k-points, bands at 8 k-points): 3.1 min on 16 vCPUs (Intel Xeon).", "Together these used 2.1 vCPU-hours."]}}